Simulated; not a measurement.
{"formula": "TeSe2", "space_group": "R-3m", "property": "surface energy and band edges", "of": {"face": "(0 0 0 1)", "termination": "Se, with Te at 1.66 Å beneath it as cut"}, "method": {"name": "r²SCAN+rVV10 on a slab, with HSE06 for the band edges that are marked so", "program": "dft", "known_error": "In our tests on ten faces, ionisation energies were on average 0.4 eV off in HSE06 and 0.8 in r²SCAN, and up to 1.1 and 1.7 too low (MgO), and seven faces' affinities 0.3 and 0.4 eV off on average, and up to 0.9 and 1.2; the surface energy is untested."}, "notes": ["Layers, chains or molecules can stay where the learned potential left them, with forces under the limit, so the outer atoms' moves are unsure.", "The cut breaks no bond between nearest neighbours.", "The slab is bare and stoichiometric. A learned potential (PET-OMat) chose its cut and starting positions, from which r²SCAN+rVV10 relaxed it, with its middle held. A reconstruction may have been missed.", "The remaining notes are on the crystal's structure and ground state.", "The ground state's two gaps alone don't show whether spin–orbit coupling has inverted the bands.", "With spin–orbit coupling a gap in r²SCAN+rVV10 is usually too narrow, unless the bands are inverted, so it needn't be nearer the real one than the gap without."], "caution": "Some of these results are doubtful; see the notes after them.", "values": {"surface_energy_J_per_m2": 0.16, "cleavage_energy_meV_per_A2": 20.3, "ionisation_energy_eV": 5.56, "electron_affinity_eV": 5.35, "ionisation_energy_hse06_eV": 5.68, "electron_affinity_hse06_eV": 5.28, "gap_at_face_eV": 0.22, "tensile_surface_stress_averaged_over_directions_N_per_m": 0.1, "outer_atoms_move_out_from_slab_middle_A": {"Se": -0.01}}, "structure": {"cell": {"a": 3.937, "c": 18.792}, "sites": [["Te", "3a", 0, 0, 0], ["Se", "6c", 0, 0, 0.2448]], "relaxed_in": "r²SCAN+rVV10", "starting_structure": "a calculated one from the Alexandria database", "slab": {"atoms": 9, "thickness_A": 18.8, "surface_cell": {"a": 3.94, "b": 3.94, "gamma": 120.0}}}, "ground_state": {"method": "r²SCAN+rVV10", "program": "dft", "energy_above_hull_meV_per_atom": 19, "magnetic_order": "none"}, "notes_on_the_results": {"notes": ["The values leave out spin–orbit coupling, which takes the crystal's gap from 0.22 to 0.10 eV, and can move both band edges. If it inverts the bands, the real face may have states that cross the gap.", "The remaining notes are on the crystal's structure and ground state.", "The crystal lies 19 meV per atom above another structure of this formula, one from the Materials Project in space group C2, whose strongest bonds, judged by their lengths, form chains.", "In r²SCAN+rVV10, a gap as narrow as this crystal's is often half the real one, or less."]}, "run_times": {"this_property": ["The learned potential PET-OMat, first guess at the structure, which DFT may not use (3 atoms): 9 s on 4 vCPUs (AMD EPYC).", "The learned potential PET-OMat, screening and relaxations of candidate slabs, 3 runs (at most 128 atoms): from 35 s (1 face) to 99 s (12 faces) on 16 vCPUs (AMD EPYC), summing to 2.9 min.", "r²SCAN+rVV10 relaxation in a fixed cell, 2 runs (36 k-points, cell with vacuum): 9 s (6 atoms, 4 steps) and 10 s (9 atoms, 2 steps) on 4 vCPUs (AMD EPYC).", "r²SCAN+rVV10 relaxation in a fixed cell, 4 runs (cell with vacuum): from 33 s (30 atoms, 12 k-points, 6 steps) to 54 s (42 atoms, 12 k-points, 6 steps) on 16 vCPUs (AMD EPYC), summing to 2.7 min.", "r²SCAN+rVV10 single point, 7 runs: from 6 s (6 atoms, 25 k-points, cell with vacuum) to 32 s (24 atoms, 10 k-points, cell with vacuum) on 4 vCPUs (AMD EPYC), summing to 94 s.", "r²SCAN+rVV10 single point, 5 runs (cell with vacuum): from 14 s (30 atoms, 10 k-points) to 33 s (42 atoms, 24 k-points) on 16 vCPUs, summing to 1.8 min.", "r²SCAN+rVV10 single point with band energies, 3 runs: from 5 s (3 atoms, 196 k-points, bands at 1 k-point) to 16 s (9 atoms, 64 k-points, bands at 16 k-points, cell with vacuum) on 4 vCPUs (AMD EPYC), summing to 26 s.", "r²SCAN+rVV10 single point with band energies, 2 runs (24 k-points, cell with vacuum): 48 s (33 atoms, bands at 24 k-points) and 59 s (42 atoms, bands at 21 k-points) on 16 vCPUs (AMD EPYC).", "HSE06 single point with band energies, 2 runs (3 atoms, 196 k-points, bands at 3 k-points): 10 to 12 s each on 16 vCPUs (AMD EPYC).", "HSE06 single point, 3 runs (cell with vacuum): from 16 s (6 atoms, 25 k-points) to 2.8 h (30 atoms, 10 k-points) on 16 vCPUs (AMD EPYC), summing to 3.1 h.", "Together these used 52 vCPU-hours.", "These runs were for 3 cuts of its faces together."]}}